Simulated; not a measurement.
{"formula": "RbZrVF7", "space_group": "Cmcm", "property": "relaxed structure and formation energy", "method": {"name": "r²SCAN+U (U = 1 eV on V)", "program": "dft", "known_error": "On oxides and halides with a U in our tests, it missed measured formation enthalpies by 0.03 eV per atom and volumes by 1% on average. Its competing phases and elements may have used any of our builds. Put on one zero, their energies agreed within 0.13 meV per atom in nine of ten, but about one magnetic run in fifty ended in another state."}, "notes": ["A learned potential took the relaxation's first steps, and DFT finished it. No distortion of lower symmetry was looked for, except any that an order of spins or orbitals brings, so the crystal may be unstable against one.", "The hull is built from a list of measured and predicted phases of these elements, in the same method. Most of those were relaxed by a learned potential and then loosely by DFT, which in a few left the potential's cell as it was.", "The energies of the metals with a U, and of O₂, F₂ and Cl₂, each have a shift that is fitted to measured formation enthalpies.", "In our tests on fluorides of Cr and Co, the method favoured the metal's higher valence by about 0.2 eV per metal atom, which bears on the energy above the hull.", "A label such as F1 counts that element's sites, in the structure's order.", "In our tests on five chlorides and bromides, the gap in r²SCAN with a U was up to 1.5 eV too narrow. We have tested no fluoride, whose gap may be several eV too narrow.", "r²SCAN+U can choose the wrong magnetic order, or give one to a crystal that really has none."], "structure": {"cell": {"a": 6.589, "b": 11.235, "c": 8.202}, "sites": [["Rb", "4a", 0, 0, 0], ["Zr", "4c", 0, 0.3153, 0.25], ["V", "4c", 0, 0.6819, 0.25], ["F", "4c", 0, 0.499, 0.25], ["F", "8f", 0, 0.3103, 0.4975], ["F", "8g", 0.184, 0.1611, 0.25], ["F", "8g", 0.1982, 0.8642, 0.25]], "relaxed_in": "r²SCAN+U (U = 1 eV on V)", "before_relaxation": {"source": "a calculated one from the Open Quantum Materials Database", "space_group": "Cmcm", "cell": {"a": 6.504, "b": 10.82, "c": 8.076}, "sites": [["Rb", "4a", 0, 0, 0], ["Zr", "4c", 0, 0.3122, 0.25], ["V", "4c", 0, 0.6838, 0.25], ["F", "4c", 0, 0.5011, 0.25], ["F", "8f", 0, 0.3066, 0.5021], ["F", "8g", 0.187, 0.1522, 0.25], ["F", "8g", 0.1925, 0.8647, 0.25]]}}, "values": {"formation_energy_eV_per_atom": -3.576, "energy_above_hull_meV_per_atom": 23, "band_gap_eV": 2.34, "gap_is_direct": false, "least_direct_gap_eV": 2.38, "density_g_per_cm3": 3.94, "volume_Å3_per_atom": 15.18, "magnetic_order": "antiferromagnetic", "kind_of_order_is_decided_in_this_method": true, "net_moment_μB_per_formula_unit": 0.0, "dimensions_of_bonding": 3, "is_polar": false, "nearest_neighbours_Å": {"Zr–F": 2.03, "V–F": 2.05, "Rb–F": 2.87}, "neighbours": {"Rb": "10 F (4 at 2.87, 4 at 2.99 and 2 at 3.49 Å) [8 more F at 3.88 to 3.92 Å]", "Zr": "7 F (2 at 2.03, 3 at 2.06 and 2 at 2.11 Å) [ZrF₇ pentagonal bipyramid]", "V": "7 F (5 at 2.05 to 2.10 and 2 at 2.43 Å) [VF₇ pentagonal bipyramid]", "F1": "1 V at 2.05 Å and 1 Zr at 2.06 Å (V–F–Zr 180°)", "F2": "1 Zr at 2.03 Å, 1 V at 2.07 Å (Zr–F–V 176°) and 1 Rb at 3.49 Å", "F3": "1 V at 2.10 Å, 1 Zr at 2.11 Å (V–F–Zr 119°) and 2 Rb at 2.99 Å", "F4": "1 Zr at 2.06 Å, 1 V at 2.43 Å (Zr–F–V 107°) and 2 Rb at 2.87 Å"}, "shortest_distances_of_other_pairs_Å": {"Zr–V": 3.62}, "lowest_mixture_of_other_formulas": [{"formula": "RbZrF5", "space_group": "P-1", "share_of_atoms": 0.7, "formation_energy_eV_per_atom": -3.856, "structure_is_from": "the Materials Project"}, {"formula": "VF2", "space_group": "P4_2/mnm", "share_of_atoms": 0.3, "formation_energy_eV_per_atom": -2.998, "structure_is_from": "the Materials Project"}], "energy_above_that_mixture_meV_per_atom": 23}, "notes_on_the_results": {"notes": ["Through its 7 F, Zr shares edges with 2 V, and corners with 3 V. Through its 7 F, V shares edges with 2 Zr, and corners with 3 Zr. That count leaves out Rb.", "The formation energy is relative to bcc Rb, ω-Zr (not its usual form), V's fitted energy and F₂'s fitted energy.", "Another structure of this formula, one built by analogy with a form of KZrVF₇, in space group Pnna, lies 20 meV per atom below the crystal. That structure has a formation energy of −3.596 eV per atom and 14.8 Å³ per atom, and is listed with 40 atoms in its primitive cell. On its own mesh of k-points, that structure's gap is 2.4 eV in r²SCAN+U (a full calculation may find another magnetic order, and a gap that differs by about 1 eV).", "Occupations of the d shells' natural orbitals, out of 1 for each spin, with U = 1 eV on V: V, majority 0.99 × 3, 0.11, 0.09 and minority 0.09, 0.08, 0.04, 0.03 × 2.", "The band gap is indirect, from Γ to the zone-boundary point k = (0, 1, 0.5). The least direct gap lies at Γ. Here k is in the reciprocal axes of the conventional cell."]}, "run_times": {"relaxation_and_ground_state": ["The learned potential PET-OMat, first guess at the structure, which DFT may not use (20 atoms): 7 s on 4 vCPUs (Intel Xeon).", "r²SCAN+U single point, 6 runs (20 atoms, spin-polarised): from 11 s to 29 s (both of those: 36 k-points, light settings) on 4 vCPUs, summing to 2.1 min.", "r²SCAN+U single point, 9 runs (spin-polarised): from 11 s (40 atoms, 16 k-points, light settings) to 22 s (40 atoms, 18 k-points, light settings) on 16 vCPUs (Intel Xeon), summing to 2.6 min.", "r²SCAN+U relaxation (20 atoms, 36 k-points, spin-polarised, 6 steps): 18 s on 16 vCPUs (Intel Xeon).", "r²SCAN+U single point (20 atoms, 36 k-points, light settings): 29 s on 4 vCPUs (Intel Xeon).", "r²SCAN+U single point with band energies, 2 runs (20 atoms, 144 k-points, spin-polarised): 48 s (bands at 32 k-points) and 52 s (bands at 56 k-points) on 16 vCPUs (Intel Xeon).", "Together these used 84 vCPU-minutes."]}}